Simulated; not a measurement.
{"formula": "C16H17NO4S2", "space_group": "P-1", "property": "refractive index and optical absorption", "method": {"name": "r²SCAN+rVV10 by independent particles, moved to HSE06's gap, without excitons, local fields, phonons or spin–orbit coupling", "program": "dft", "known_error": "In our tests on three crystals of molecules or rare-gas atoms the refractive index was 6 to 9% too high, partly because their relaxed cells are denser than the measured ones."}, "notes": ["Local fields, which are strong in a molecule or a molecular ion, would lower the index most along its bonds, and can halve the birefringence, though they hardly changed a carbonate's.", "The onsets rest on HSE06's gap, which is too narrow in such crystals, and leave out excitons, which lower a real edge and so take back much of that error, or reverse it. In our two tests, that gap lay 0.3 and 0.4 eV above the measured edge of absorption.", "Coordinates of k are in the reciprocal axes of the conventional cell.", "The remaining notes are on the crystal's structure and ground state.", "In a crystal of molecules, the gap in r²SCAN+rVV10 was typically 35 to 45% narrower than by G₀W₀ in our tests."], "structure": {"cell": {"a": 6.875, "b": 7.87, "c": 14.485, "alpha": 75.49, "beta": 87.05, "gamma": 77.88}, "sites": [["C", "2i", 0.0185, 0.2948, 0.4009], ["C", "2i", 0.0306, 0.9649, 0.6479], ["C", "2i", 0.0622, 0.6301, 0.1255], ["C", "2i", 0.0676, 0.2148, 0.9429], ["C", "2i", 0.0837, 0.1646, 0.3496], ["C", "2i", 0.1567, 0.7018, 0.5465], ["C", "2i", 0.2048, 0.9621, 0.5953], ["C", "2i", 0.2096, 0.4895, 0.8106], ["C", "2i", 0.2673, 0.1698, 0.2979], ["C", "2i", 0.2529, 0.2261, 0.633], ["C", "2i", 0.2682, 0.8293, 0.545], ["C", "2i", 0.2878, 0.4433, 0.3448], ["C", "2i", 0.3492, 0.0314, 0.2444], ["C", "2i", 0.349, 0.1954, 0.0472], ["C", "2i", 0.3632, 0.3047, 0.2963], ["C", "2i", 0.3545, 0.3443, 0.8773], ["H", "2i", 0.0218, 0.9304, 0.3153], ["H", "2i", 0.0156, 0.8213, 0.9917], ["H", "2i", 0.1137, 0.5178, 0.0918], ["H", "2i", 0.1059, 0.0986, 0.9117], ["H", "2i", 0.1094, 0.3051, 0.6041], ["H", "2i", 0.1912, 0.6743, 0.1447], ["H", "2i", 0.1594, 0.6053, 0.8418], ["H", "2i", 0.2023, 0.6023, 0.5057], ["H", "2i", 0.2371, 0.1741, 0.7099], ["H", "2i", 0.2839, 0.5321, 0.7429], ["H", "2i", 0.3402, 0.8959, 0.2846], ["H", "2i", 0.365, 0.3086, 0.62], ["H", "2i", 0.4037, 0.8322, 0.5035], ["H", "2i", 0.4233, 0.2389, 0.8416], ["H", "2i", 0.4711, 0.401, 0.8988], ["H", "2i", 0.4991, 0.3137, 0.2562], ["H", "2i", 0.5025, 0.0368, 0.2224], ["O", "2i", 0.0418, 0.4272, 0.7893], ["O", "2i", 0.1244, 0.4228, 0.4019], ["O", "2i", 0.322, 0.0839, 0.5872], ["O", "2i", 0.3573, 0.5752, 0.3415], ["N", "2i", 0.2531, 0.2623, 0.9632], ["S", "2i", 0.2087, 0.0699, 0.1358], ["S", "2i", 0.4241, 0.7773, 0.9327]], "relaxed_in": "r²SCAN+rVV10", "starting_structure": "a measured one from the Crystallography Open Database"}, "values": {"refractive_index_at_long_wavelengths": 1.86, "electronic_permittivity": 3.47, "refractive_index_at_589_nm": 1.94, "refractive_index_at_589_nm_by_polarisation": {"at 54° from b": 1.73, "at 24° from c": 1.88, "at 27° from a": 2.19}, "birefringence_at_long_wavelengths": 0.369, "birefringence_at_589_nm": 0.466, "abbe_number": 12, "onset_of_direct_absorption_at_1_per_μm_eV": 3.18, "onset_above_band_gap_eV": 0.11, "onset_of_direct_absorption_at_10_per_μm_eV": 3.23, "direct_absorption_at_589_nm_per_μm": 0, "efficiency_of_an_ideal_solar_cell_0.5_μm_thick_by_direct_absorption_percent": 2.9}, "ground_state": {"method": "r²SCAN+rVV10", "program": "dft", "energy_above_hull_meV_per_atom": 218, "magnetic_order": "none"}, "notes_on_the_results": {"notes": ["Every transition is moved up by 0.71 eV, which makes the least direct gap 3.07 eV, as in HSE06. That is also its band gap.", "The transition across r²SCAN+rVV10's least direct gap, at the zone-boundary point k = (0, 0, 0.5), is forbidden or nearly so: its Kane energy 2|p|²/m is under 0.01 eV. The first transition at that point whose mean Kane energy is 1 eV or more lies 0.15 eV higher.", "Some polarisation reaches 1 per μm at 3.17 eV, and at 3.60 eV all of them do, a spread of 0.43 eV. The first polarisation lies at 21° from a and the last at 45° from b, 83° apart.", "Up to 10 eV, the mean ε₂, smoothed by 0.1 eV, has 6 peaks, of which the lowest in energy and the most prominent are 1.8 at 3.3 eV, 3.0 at 4.7 eV, 4.1 at 5.2 eV and 2.6 at 6.0 eV.", "Sunlight (AM1.5G) offers 1.5 mA/cm² above the band gap of 3.07 eV, of which a film 500 nm thick on a mirror, with no reflection at its front, absorbs 1.1. With only the radiative loss of a perfect absorber with that gap, a film's efficiency would be 2.9%.", "The remaining notes are on the crystal's structure and ground state.", "Its volume ends 6% smaller than in the measured structure from which it began. The calculation leaves out thermal and zero-point expansion."]}, "run_times": {"this_property": ["HSE06 single point with band energies (80 atoms, 12 k-points, bands at 6 k-points): 50 s on 32 vCPUs (Intel Xeon).", "r²SCAN+rVV10 single point with independent-particle optics (80 atoms, 30 k-points, 307 bands, k·p interpolation between the k-points): 3.0 min on 16 vCPUs (Intel Xeon).", "r²SCAN+rVV10 single point with independent-particle optics (80 atoms, 30 k-points, 1 k-point for the optics, 102 empty bands): 65 s on 16 vCPUs (Intel Xeon).", "Together these used 91 vCPU-minutes."]}}